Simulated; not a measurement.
{"material": "amorphous SiO₂/largely crystalline HfO₂ with an oxide layer of Ge, at 10.9×10¹⁴ cations/cm²", "family": "thinner and thicker dipole layers between amorphous silica and largely crystalline hafnia", "design": {"dopant": "Ge", "codopant": null, "share": 50, "cations": 12}, "added_cations_1e14_per_cm2": {"Ge": 10.88}, "method": "Learned potentials made this structure. NEP89 quenched the two films, and PET-MAD relaxed them, and then, with every mass set to 25 u, melted the middle of the stack at 5000 K, held it at 3200 K for 4.5 ps, cooled it to 1400 K in 9 ps and then to 100 K, and relaxed it. r²SCAN at 500 eV (PAW, Γ point, dipole correction) then relaxed it for up to 12 steps, towards 0.12 eV/Å. Atoms tagged 0 stayed where the potentials put them, and those tagged 2 moved as one body. The undoped stacks' and crystalline oxides' values were calculated beforehand in the DFT code, with the same PAW files. A threshold shift is the vacuum step of a blank, which is the same stack with a layer of HfO₂, less this stack's. The blank's layer has as many cations as this one. What HSE06 adds to the blank is taken from a blank with eight. No cell was tested for whether bonds still join the silica to the hafnia.", "check_against_measurements": "At this dose the method failed its check. With La, Al and Y, mean shifts from the blank were 0.37 V off, where predicting no shift gives 0.29, though the three came out in the measured order. From the stack with no layer, which wasn't the check's zero, they were 0.20 V off. The measured values were interpolated or scaled from other doses, and the other elements and quantities are unchecked at this one. No measured shift was compared for Ge.", "limits": "There is no silicon channel, gate metal or fixed charge, and the layer was put at the interface by hand. The potentials have no explicit long-range electrostatics. PET-MAD's energies favour large dipoles more than r²SCAN's do, so it probably exaggerates differences between layers. The slab's free faces can set its gap. The melt's height is fixed by an assumed volume for each oxide, which the added thickness mostly repeats.", "note": "This is one small glass. Its step scatters from glass to glass by 0.6 to 1.2 V, depending on the layer, so only the mean of many is a prediction. A state's shares are as the DFT code divides it among the atoms, and another division would give other shares.", "zero_of_the_shifts": "The blank only adds HfO₂ to HfO₂, which should shift nothing, yet its vacuum step lies 0.41 ± 0.05 V from that of the stack with no layer, for an unknown cause. So the zero of these shifts is unsure by about that much, and those from the blank were mostly more negative than the measured ones. This layer's mean shift is negative from the blank and positive from the stack with no layer, so the calculation doesn't show which way it moves a threshold.", "threshold_shift_of_all_cells_V": {"mean": -0.323, "standard_error": 0.074, "cells": 127, "mean_from_the_stack_with_no_layer": 0.088}, "r2SCAN": {"vacuum_step_hafnia_less_silica_eV": -1.317, "slab_gap_eV": 4.031, "highest_filled_state_shares": {"O": 0.96, "Si": 0.0, "Hf": 0.04, "Ge": 0.01}, "lowest_empty_state_shares": {"O": 0.6, "Si": 0.02, "Hf": 0.06, "Ge": 0.31}, "threshold_shift_V": -0.728, "largest_force_left_eV_per_angstrom": 0.106, "dopants": {"Ge": {"effective_coordination_number": 4.04, "oxygen_bond_angstrom": 1.754, "share_of_its_oxygens_on_Si": 0.19, "share_of_its_oxygens_on_Hf": 0.5}}, "Si_O_Si_bridges": 44, "oxygens_on_one_Si": 8, "O_O_bonds": 0}, "structure_from_the_learned_potentials": {"cell_angstrom": [10.5, 10.5, 30.0], "elements": "O O O O Si O O Si O O O Si O O Si O O Si O O O O O O O O O O Si O Si O Si O O Si O Si O O O O Si O Si O O Si O O Si Si Si O O Si O O O O O Si Si O Si Si O Si Si Si O O O O O O O O O O Hf Hf Hf Hf Hf O Hf O O Hf Hf O O O O O O O O Hf O O O Hf Hf O Hf O O Hf Hf O Hf O O Hf O O O O O O Hf O O Hf Hf Hf O O Hf Hf Hf O Hf O O O O O O O O O O O O Ge O O O Ge O Ge Ge O O O O O O Ge Ge Ge O O O O Ge Ge O Ge O O Ge Ge O O O O", "tags": "010000101011000010001100101101100111011101101010101010001111111000110110212121212221211122121222221122121221111222212111122112112111222211111221111111111111111111111111111111111111", "positions_angstrom": [[1.927, 1.31, 7.484], [8.094, 9.541, 12.364], [3.949, 4.829, 5.712], [0.362, 1.265, 5.363], [1.901, 1.433, 5.851], [4.692, 8.739, 5.228], [5.93, 7.216, 11.566], [2.369, 4.428, 5.842], [1.819, 0.943, 11.879], [0.579, 6.617, 7.286], [0.717, 9.11, 11.734], [2.33, 5.442, 12.137], [9.398, 4.539, 7.063], [5.057, 4.369, 7.913], [8.849, 8.543, 5.908], [2.846, 0.21, 5.336], [2.241, 8.493, 15.227], [0.757, 1.27, 8.6], [10.086, 7.746, 5.187], [2.122, 8.178, 5.707], [9.712, 0.759, 11.303], [9.672, 7.173, 12.356], [7.41, 8.107, 5.275], [7.438, 3.297, 8.289], [1.618, 4.144, 11.467], [5.612, 6.641, 6.522], [5.049, 7.782, 9.221], [1.603, 6.691, 11.396], [5.364, 5.053, 6.482], [5.734, 1.659, 15.332], [3.16, 0.99, 12.785], [6.166, 9.104, 7.346], [8.04, 3.655, 6.812], [3.429, 10.132, 13.585], [0.081, 4.974, 9.407], [8.791, 8.215, 9.086], [9.86, 1.13, 7.795], [0.699, 0.101, 11.127], [4.426, 1.234, 11.789], [0.675, 2.516, 9.626], [2.357, 2.89, 5.289], [8.402, 9.672, 9.682], [6.148, 6.841, 10.004], [6.804, 4.389, 6.001], [0.322, 3.809, 10.534], [1.598, 4.3, 7.298], [6.988, 0.94, 10.997], [5.981, 8.136, 6.039], [5.415, 2.63, 9.846], [1.528, 5.65, 5.088], [5.451, 1.166, 10.531], [9.491, 1.085, 6.208], [6.077, 3.855, 9.049], [8.904, 10.156, 5.756], [3.611, 9.394, 7.534], [0.962, 7.053, 5.769], [8.6, 4.84, 13.954], [10.174, 7.713, 9.778], [7.63, 7.2, 9.515], [1.024, 10.486, 9.543], [6.181, 5.206, 9.949], [8.285, 10.5, 11.076], [4.929, 6.541, 12.635], [8.875, 8.168, 7.482], [4.966, 9.235, 8.425], [0.256, 5.11, 7.801], [3.933, 5.49, 11.874], [0.306, 7.615, 11.262], [3.306, 9.262, 5.935], [3.631, 8.774, 14.426], [5.071, 10.477, 9.467], [8.444, 2.309, 5.988], [2.544, 6.54, 24.85], [2.576, 0.194, 21.281], [2.54, 1.291, 24.853], [7.441, 5.768, 18.946], [6.041, 8.98, 24.909], [2.831, 2.151, 13.881], [4.288, 1.33, 22.899], [1.784, 3.998, 15.91], [9.542, 5.169, 23.379], [4.292, 2.584, 24.483], [0.793, 7.832, 24.481], [6.833, 8.572, 16.059], [7.79, 7.833, 24.48], [0.266, 9.461, 17.207], [0.734, 6.513, 20.597], [10.196, 10.119, 20.501], [7.791, 1.333, 22.898], [0.792, 2.582, 24.482], [0.686, 1.418, 20.522], [2.542, 8.981, 24.912], [2.834, 8.243, 18.063], [0.793, 4.054, 23.093], [0.788, 1.332, 22.897], [2.542, 3.732, 24.91], [9.54, 6.537, 24.851], [7.789, 6.583, 22.896], [4.448, 0.352, 19.318], [2.898, 9.466, 19.664], [6.04, 6.54, 24.851], [9.542, 3.728, 24.904], [7.458, 8.403, 20.457], [2.544, 10.419, 23.384], [5.987, 4.287, 19.216], [6.041, 1.291, 24.853], [6.041, 5.169, 23.38], [4.35, 3.998, 15.007], [9.863, 1.409, 18.41], [7.898, 6.558, 20.716], [4.245, 1.71, 20.82], [7.791, 9.306, 23.093], [6.042, 10.42, 23.383], [9.542, 8.977, 24.904], [6.042, 3.731, 24.908], [9.46, 9.825, 18.636], [4.289, 6.581, 22.894], [10.378, 6.945, 16.206], [9.56, 5.528, 21.301], [2.618, 5.294, 21.272], [5.99, 5.639, 21.144], [4.291, 4.054, 23.093], [4.291, 7.831, 24.481], [7.655, 0.334, 19.155], [2.317, 2.673, 21.067], [7.792, 2.584, 24.481], [6.16, 9.521, 19.512], [7.66, 1.703, 20.716], [4.292, 9.304, 23.094], [1.761, 0.405, 18.784], [9.03, 6.367, 17.582], [4.118, 6.673, 20.843], [9.543, 10.419, 23.381], [0.795, 9.305, 23.094], [2.542, 5.169, 23.381], [7.791, 4.056, 23.092], [2.256, 7.828, 20.749], [1.006, 1.44, 16.094], [6.083, 0.275, 21.265], [9.524, 2.298, 21.045], [9.785, 7.272, 19.354], [9.542, 1.287, 24.854], [0.791, 6.58, 22.896], [9.527, 4.452, 17.606], [7.723, 7.71, 14.241], [3.942, 7.606, 13.325], [5.737, 3.723, 17.368], [9.11, 3.338, 13.173], [8.372, 2.448, 16.239], [7.632, 10.266, 15.441], [5.595, 8.289, 17.777], [1.443, 2.609, 14.859], [2.15, 5.492, 13.758], [2.364, 3.996, 19.82], [3.005, 5.076, 15.241], [7.326, 6.33, 16.207], [4.04, 3.488, 19.528], [1.36, 2.862, 18.777], [4.5, 6.02, 18.92], [3.729, 6.348, 16.183], [10.178, 9.196, 14.427], [1.91, 1.676, 17.578], [9.045, 8.483, 13.342], [7.458, 1.469, 15.14], [0.129, 2.812, 13.785], [3.55, 1.902, 17.016], [5.859, 5.756, 13.721], [4.634, 8.498, 20.384], [8.954, 2.829, 17.847], [0.58, 8.5, 15.803], [4.97, 8.823, 15.332], [4.808, 2.829, 16.222], [9.481, 3.675, 11.476], [7.701, 3.041, 19.088], [7.396, 5.937, 14.491], [4.141, 7.224, 17.636], [7.927, 2.092, 13.535], [5.999, 2.854, 20.835], [8.182, 8.511, 17.609], [1.424, 5.349, 19.178]]}, "structure_after_r2SCAN": {"cell_angstrom": [10.5, 10.5, 30.0], "elements": "O O O O Si O O Si O O O Si O O Si O O Si O O O O O O O O O O Si O Si O Si O O Si O Si O O O O Si O Si O O Si O O Si Si Si O O Si O O O O O Si Si O Si Si O Si Si Si O O O O O O O O O O Hf Hf Hf Hf Hf O Hf O O Hf Hf O O O O O O O O Hf O O O Hf Hf O Hf O O Hf Hf O Hf O O Hf O O O O O O Hf O O Hf Hf Hf O O Hf Hf Hf O Hf O O O O O O O O O O O O Ge O O O Ge O Ge Ge O O O O O O Ge Ge Ge O O O O Ge Ge O Ge O O Ge Ge O O O O", "tags": "010000101011000010001100101101100111011101101010101010001111111000110110212121212221211122121222221122121221111222212111122112112111222211111221111111111111111111111111111111111111", "positions_angstrom": [[1.927, 1.31, 7.484], [8.123, 9.467, 12.312], [3.949, 4.829, 5.712], [0.362, 1.265, 5.363], [1.901, 1.433, 5.851], [4.692, 8.739, 5.228], [5.954, 7.174, 11.545], [2.369, 4.428, 5.842], [1.918, 0.85, 11.812], [0.579, 6.617, 7.286], [0.75, 9.05, 11.694], [2.361, 5.39, 12.075], [9.398, 4.539, 7.063], [5.057, 4.369, 7.913], [8.849, 8.543, 5.908], [2.846, 0.21, 5.336], [2.269, 8.359, 15.121], [0.757, 1.27, 8.6], [10.086, 7.746, 5.187], [2.122, 8.178, 5.707], [9.772, 0.718, 11.342], [9.715, 7.087, 12.264], [7.41, 8.107, 5.275], [7.438, 3.297, 8.289], [1.613, 4.106, 11.432], [5.612, 6.641, 6.522], [5.054, 7.779, 9.218], [1.662, 6.65, 11.326], [5.364, 5.053, 6.482], [5.771, 1.527, 15.181], [3.236, 0.899, 12.745], [6.166, 9.104, 7.346], [8.04, 3.655, 6.812], [3.497, 10.033, 13.527], [0.072, 4.969, 9.402], [8.824, 8.222, 9.078], [9.86, 1.13, 7.795], [0.746, 0.046, 11.105], [4.522, 1.196, 11.798], [0.695, 2.507, 9.612], [2.357, 2.89, 5.289], [8.477, 9.689, 9.66], [6.174, 6.842, 9.979], [6.804, 4.389, 6.001], [0.318, 3.789, 10.505], [1.598, 4.3, 7.298], [7.052, 0.93, 10.962], [5.981, 8.136, 6.039], [5.443, 2.622, 9.846], [1.528, 5.65, 5.088], [5.51, 1.153, 10.519], [9.491, 1.085, 6.208], [6.084, 3.852, 9.042], [8.904, 10.156, 5.756], [3.611, 9.394, 7.534], [0.962, 7.053, 5.769], [8.626, 4.702, 13.872], [10.22, 7.697, 9.719], [7.653, 7.228, 9.521], [1.019, 10.464, 9.511], [6.224, 5.21, 9.917], [8.339, 10.482, 11.07], [4.956, 6.446, 12.572], [8.875, 8.168, 7.482], [4.966, 9.235, 8.425], [0.256, 5.11, 7.801], [3.963, 5.405, 11.791], [0.356, 7.562, 11.195], [3.306, 9.262, 5.935], [3.667, 8.66, 14.352], [5.102, 10.473, 9.459], [8.444, 2.309, 5.988], [2.605, 6.331, 24.728], [2.64, -0.001, 21.163], [2.601, 1.082, 24.731], [7.495, 5.565, 18.826], [6.103, 8.771, 24.786], [2.87, 2.049, 13.832], [4.35, 1.121, 22.776], [1.805, 3.876, 15.823], [9.604, 4.96, 23.256], [4.354, 2.374, 24.36], [0.854, 7.623, 24.358], [6.871, 8.404, 15.965], [7.852, 7.624, 24.358], [0.33, 9.269, 17.11], [0.793, 6.301, 20.476], [10.274, 9.916, 20.387], [7.852, 1.124, 22.776], [0.854, 2.373, 24.359], [0.751, 1.222, 20.422], [2.604, 8.772, 24.79], [2.905, 8.068, 17.945], [0.855, 3.845, 22.97], [0.849, 1.122, 22.774], [2.604, 3.523, 24.788], [9.602, 6.328, 24.728], [7.851, 6.373, 22.773], [4.508, 0.152, 19.205], [2.952, 9.265, 19.552], [6.102, 6.33, 24.728], [9.604, 3.519, 24.781], [7.525, 8.195, 20.339], [2.606, 10.21, 23.261], [6.054, 4.077, 19.094], [6.103, 1.081, 24.731], [6.103, 4.96, 23.257], [4.381, 3.858, 14.904], [9.908, 1.215, 18.273], [7.955, 6.348, 20.597], [4.302, 1.511, 20.701], [7.853, 9.097, 22.97], [6.103, 10.21, 23.26], [9.604, 8.768, 24.782], [6.104, 3.522, 24.785], [9.51, 9.64, 18.522], [4.351, 6.371, 22.771], [10.405, 6.775, 16.077], [9.62, 5.314, 21.176], [2.671, 5.087, 21.145], [6.05, 5.431, 21.02], [4.353, 3.844, 22.971], [4.353, 7.622, 24.358], [7.703, 0.135, 19.036], [2.372, 2.483, 20.95], [7.854, 2.374, 24.359], [6.216, 9.316, 19.406], [7.72, 1.497, 20.596], [4.353, 9.095, 22.972], [1.823, 0.211, 18.672], [9.078, 6.179, 17.469], [4.177, 6.468, 20.726], [9.605, 10.21, 23.258], [0.857, 9.096, 22.972], [2.604, 4.959, 23.258], [7.853, 3.846, 22.969], [2.312, 7.614, 20.617], [1.051, 1.286, 15.987], [6.144, 0.067, 21.146], [9.583, 2.096, 20.918], [9.833, 7.058, 19.24], [9.604, 1.078, 24.731], [0.852, 6.371, 22.774], [9.581, 4.266, 17.481], [7.751, 7.564, 14.137], [3.956, 7.499, 13.249], [5.788, 3.538, 17.242], [9.139, 3.203, 13.105], [8.416, 2.282, 16.115], [7.645, 10.109, 15.344], [5.659, 8.09, 17.681], [1.463, 2.484, 14.781], [2.188, 5.415, 13.692], [2.426, 3.8, 19.688], [3.038, 4.933, 15.151], [7.366, 6.171, 16.107], [4.102, 3.289, 19.41], [1.424, 2.668, 18.653], [4.552, 5.826, 18.802], [3.785, 6.205, 16.064], [10.2, 9.064, 14.355], [1.973, 1.475, 17.466], [9.064, 8.374, 13.263], [7.489, 1.306, 15.028], [0.172, 2.689, 13.684], [3.607, 1.71, 16.891], [5.875, 5.634, 13.645], [4.69, 8.292, 20.27], [9.012, 2.641, 17.72], [0.616, 8.326, 15.698], [5.005, 8.671, 15.258], [4.838, 2.669, 16.096], [9.474, 3.611, 11.422], [7.752, 2.828, 18.961], [7.423, 5.799, 14.393], [4.202, 7.037, 17.53], [7.98, 1.934, 13.436], [6.057, 2.643, 20.721], [8.233, 8.333, 17.495], [1.49, 5.158, 19.045]]}, "run_times": ["melt and quench of 2 cells with the learned potential PET-MAD, 64 runs (180 atoms): 3,212 to 9,440 s each on 4 vCPUs (AMD EPYC, Intel Xeon).", "r²SCAN relaxation, 128 runs (180 atoms): 86 to 940 s each on 16 vCPUs (AMD EPYC, Intel Xeon).", "HSE06 single point, 4 runs (180 atoms): 495 to 1,134 s each on 16 vCPUs (AMD EPYC)."]}